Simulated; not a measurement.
{"formula": "NbNi4Pt", "space_group": "F-43m", "property": "magnetic moments under pressure", "method": {"name": "r²SCAN, from cells of slightly less and more volume with the shape and atoms relaxed, at 0 K", "program": "dft", "known_error": "In our tests of r²SCAN on three strongly magnetic metals, the net moment's fall with pressure was within 12% of the measured one in two of them, but three times too small in YFe₂, and in 29 crystals whose d ln m/d ln V was 1 or more, another meta-GGA found no magnetic order in half, and typically differed by a factor of two in the rest."}, "notes": ["The values leave out spin–orbit coupling."], "caution": "The crystal's structure or ground state is in some doubt; see the notes after the results.", "values": {"log_moment_slope_with_log_volume": 2.51, "hydrostatic_bulk_modulus_GPa": 248}, "structure": {"cell": {"a": 6.633}, "sites": [["Nb", "4a", 0, 0, 0], ["Ni", "16e", 0.6248, 0.6248, 0.6248], ["Pt", "4c", 0.25, 0.25, 0.25]], "relaxed_in": "r²SCAN", "starting_structure": "a calculated one from the Alexandria database"}, "ground_state": {"method": "r²SCAN", "program": "dft", "energy_above_hull_meV_per_atom": 0, "magnetic_order": "ferromagnetic"}, "notes_on_the_results": {"notes": ["With 2% less and more volume (steps of 0.02 in ln V), and the shape and atoms relaxed, in the same magnetic order, the pressure changes by +5.20 and −4.72 GPa, which is a bulk modulus of 248 GPa.", "The integral of the spin density's size, which is 0.25 μB per atom, changes by −5.08% when squeezed and by +4.97% when stretched, so d ln m/d ln V is 2.51. The net moment changes by −0.041 and +0.038 μB per formula unit.", "The remaining notes are on the crystal's structure and ground state.", "DFT often gives a metal weak moments that the real one lacks, so this one's may not be real."]}, "run_times": {"this_property": ["r²SCAN relaxation in a fixed cell, 3 runs (6 atoms, 11×11×11 k-mesh, spin-polarised, 1 step): 10 to 12 s each on 16 vCPUs (AMD EPYC), summing to 32 s."]}}